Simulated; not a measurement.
{"subject": "Diffusion of Sn in place of Rh, with one Rh vacancy, along the Σ3 (112)[1-10] symmetric tilt boundary of RhAl (CsCl type)", "series": ["Vacancies, alone or with a guest, diffusing along the Σ3 (112)[1-10] symmetric tilt boundary of RhAl (CsCl type), in which the moving element changes", "Diffusion of Sn in place of Rh, with one Rh vacancy, along grain boundaries of RhAl (CsCl type), in which the boundary changes"], "method": "Plane-wave PAW r²SCAN, at a cutoff of 450 eV, with no spin–orbit coupling, zero-point energy, tunnelling or entropy. The periodic cell has 192 sites and one defect, 9.9 Å from its images. Its size is fixed, as are the atoms at its second boundary, 14.8 Å away. The perfect crystal's cell has 128 sites, and meshes that are about as dense. A learned potential proposed the defect's forms and the hops between them, some of several atoms at once, within about 4.5 Å of the boundary. An optimiser of ours then relaxed on r²SCAN's forces the forms that might be lowest, and the forms and saddles of the lowest routes, aiming at 0.03 eV/Å, on 4 k-points and with a Gaussian smearing of 0.25 eV. Those runs had no spin. It passed by those of the host's hops that the potential, corrected by the case's DFT results, put about 0.3 eV or more under their route's top. Hops in which atoms pass from site to site in a ring round the cell, or that take an antisite about half its width from the rest of the defect, were left out. Each relaxed hop was traced from end to end, in steps that move no atom by more than about 1 Å, so a short one may have no points but its ends and its top. No frequencies were calculated. Each energy is a single point on 22 k-points, with a search for lower electronic states, extrapolated from a smearing of 0.15 eV. There the program solves a few k-points and interpolates to the rest, and the search's trials take a coarser mesh. The other methods are such single points on r²SCAN's deciding structures, on 22 k-points, scaled to their own volume of RhAl: PBEsol (360 eV, lengths × 0.9977) and RPBE (360 eV, lengths × 1.0142). Lengths, charges and moments are r²SCAN's. A route is a chain of hops that carries Sn on without end, at least partly along the named direction, and its migration barrier is its highest point over that defect's lowest form. A guest and its vacancy or extra atom travel together, within about half the cell's width, so routes on which they part are left out. Of the host's atoms only Rh was sent from site to site, so forms and routes with antisites weren't sought, though any that turned up count. They could raise or lower the barrier. Each migration barrier counts from the lowest state in its own cell, so where the boundary binds the mover it can have a higher one than the crystal and still carry more.", "known_errors": "In random cases without a gap, a second search, twice as hard and on another potential, changed the easiest direction's value by 0.03 eV on average (2% of the mean value), and by over 0.1 eV in 4 of 32, and the other direction's by 0.02 eV on average (1% of the mean value), and by over 0.1 eV in 3 of 32. In tests, mostly of metals' grain boundaries, a new search in a cell of about twice the area changed the easiest direction's value by 0.15 eV on average (8% of the mean value), and by over 0.1 eV in 7 of 12, and the other direction's by 0.13 eV on average (6% of the mean value), and by over 0.1 eV in 3 of 11. One ordered boundary or interface at 0 K isn't a real one, which is more disordered and has many routes. ", "lab_check": "Too few measurements could be compared to pass or fail our migration barriers in conducting compounds. The mean error of r²SCAN was 1.56 eV for 3 loosely measured activation energies of guests in films of TiN (205% of their size, with all of ours too high). Such measurements disagree widely, and a film may have open gaps between its grains.", "clean_boundary": {"method": "r²SCAN", "crystal": "CsCl type", "sigma": 3, "disorientation_deg": 60.0, "energy_J_m2": 0.646, "excess_volume_A": 0.18, "work_of_separation_J_m2": 3.93, "roomiest_hole_radius_A": 1.9, "roomiest_hole_radius_in_the_bulk_A": 1.67, "repeat_in_coincidence_cells": 1, "found_by": "A search of 1,212 trials on interatomic potentials, ranked by the learned PET-MAD, varied the grains' slide, the boundary's number of atoms and its repeat, at the crystal's composition. r²SCAN relaxed the lowest candidates, and this is the lowest of those that ended soundly, or the simplest that ties with it."}, "doubts": ["Some of these results are doubtful; see the notes after them."], "at_the_boundary": [{"defect": "Sn in place of Rh, with one Rh vacancy", "searched": {"PET-MAD": {"starts": 76, "forms": 64, "paths": 365}, "r²SCAN": {"forms": 17, "paths": 13, "further_tops_looked_at": 5}}, "forms": [{"form": "A", "Sn": {"height_A": 1.22, "neighbours_A": {"Rh": [2.59, 2.6, 2.61, 2.78, 2.79], "Al": [2.71, 2.79, 2.79]}, "next_atom_beyond_those_A": 3.15, "Voronoi_volume_A3": 17.1, "from_the_nearest_Rh_site_A": 1.99, "Bader_charge_e": 0.15}, "antisites": ["Al on Rh, 5.2 Å from the empty site", "Sn on Al, 2.6 Å from the empty site"], "element_of_the_empty_site": "Rh", "emptiest_Rh_site_before_it_was_emptied": {"height_A": 1.37, "neighbours_A": {"Al": [2.5, 2.53, 2.53, 2.56, 2.6, 2.66, 2.66], "Rh": [2.75, 2.95, 2.95, 2.97, 3.03, 3.03]}, "next_atom_beyond_those_A": 3.73, "Voronoi_volume_A3": 13.7}, "nearest_atom_to_that_site_now_A": 0.18, "Sn_to_that_A": 3.18, "host_atoms_well_off_their_sites": 1, "over_the_lowest_form_eV": {"r²SCAN": 0.0}}, {"form": "B", "Sn": {"height_A": 1.39, "neighbours_A": {"Rh": [2.65, 2.66, 2.66, 2.69, 2.87], "Al": [2.73, 2.78, 2.87, 2.9, 2.94, 3.19, 3.26]}, "next_atom_beyond_those_A": 3.66, "Voronoi_volume_A3": 16.8, "from_the_nearest_Rh_site_A": 2.31, "Bader_charge_e": -0.13}, "antisites": ["Al on Rh, 2.9 Å from the empty site", "Sn on Al, 2.6 Å from the empty site"], "element_of_the_empty_site": "Rh", "emptiest_Rh_site_before_it_was_emptied": {"height_A": 1.37, "neighbours_A": {"Al": [2.5, 2.53, 2.53, 2.56, 2.6, 2.66, 2.66], "Rh": [2.75, 2.95, 2.95, 2.97, 3.03, 3.03]}, "next_atom_beyond_those_A": 3.73, "Voronoi_volume_A3": 13.7}, "nearest_atom_to_that_site_now_A": 0.4, "Sn_to_that_A": 2.44, "host_atoms_well_off_their_sites": 1, "over_the_lowest_form_eV": {"r²SCAN": 0.59}}, {"form": "C", "Sn": {"height_A": 1.19, "neighbours_A": {"Rh": [2.6, 2.91, 2.94, 2.96, 2.99], "Al": [2.74, 2.74, 2.75, 2.77, 2.79, 2.8, 2.81]}, "next_atom_beyond_those_A": 3.6, "Voronoi_volume_A3": 15.7, "from_the_nearest_Rh_site_A": 0.19, "Bader_charge_e": -0.76}, "emptiest_Rh_site_before_it_was_emptied": {"height_A": 2.51, "neighbours_A": {"Al": [2.56, 2.56, 2.57, 2.57, 2.59, 2.59, 2.59, 2.65], "Rh": [2.95, 2.95, 2.98, 2.98, 3.0, 3.05]}, "next_atom_beyond_those_A": 4.19, "Voronoi_volume_A3": 13.3}, "nearest_atom_to_that_site_now_A": 2.43, "Sn_to_that_A": 3.06, "over_the_lowest_form_eV": {"r²SCAN": 0.78}}, {"form": "D", "Sn": {"height_A": 0.03, "neighbours_A": {"Al": [2.65, 2.79, 2.81, 2.82, 2.86, 2.86, 2.87, 2.88], "Rh": [2.87, 2.88, 2.89, 2.9, 3.01, 3.13]}, "next_atom_beyond_those_A": 4.15, "Voronoi_volume_A3": 15.7, "from_the_nearest_Rh_site_A": 0.15, "Bader_charge_e": -0.48}, "emptiest_Rh_site_before_it_was_emptied": {"height_A": 1.37, "neighbours_A": {"Al": [2.5, 2.53, 2.53, 2.56, 2.6, 2.66, 2.66], "Rh": [2.75, 2.95, 2.95, 2.97, 3.03, 3.03]}, "next_atom_beyond_those_A": 3.73, "Voronoi_volume_A3": 13.7}, "nearest_atom_to_that_site_now_A": 2.43, "Sn_to_that_A": 4.38, "over_the_lowest_form_eV": {"r²SCAN": 1.01}}, {"form": "E", "Sn": {"height_A": 1.16, "neighbours_A": {"Rh": [2.54, 2.62, 2.71, 2.73, 2.74], "Al": [2.65, 2.8, 2.91, 3.03, 3.06, 3.2]}, "next_atom_beyond_those_A": 3.27, "Voronoi_volume_A3": 16.7, "from_the_nearest_Rh_site_A": 2.43, "Bader_charge_e": 0.05}, "antisites": ["Al on Rh, 4.3 Å from the empty site", "Sn on Al, 2.6 Å from the empty site"], "element_of_the_empty_site": "Rh", "emptiest_Rh_site_before_it_was_emptied": {"height_A": 1.37, "neighbours_A": {"Al": [2.5, 2.53, 2.53, 2.56, 2.6, 2.66, 2.66], "Rh": [2.75, 2.95, 2.95, 2.97, 3.03, 3.03]}, "next_atom_beyond_those_A": 3.73, "Voronoi_volume_A3": 13.7}, "nearest_atom_to_that_site_now_A": 0.24, "Sn_to_that_A": 2.72, "host_atoms_well_off_their_sites": 1, "over_the_lowest_form_eV": {"r²SCAN": 1.21}}, {"form": "F", "Sn": {"height_A": 0.0, "neighbours_A": {"Al": [2.77, 2.8, 2.8, 2.87, 2.87, 2.87, 2.87, 3.12], "Rh": [2.89, 2.89, 2.89, 2.89, 3.08, 3.08]}, "next_atom_beyond_those_A": 4.14, "Voronoi_volume_A3": 16.4, "from_the_nearest_Rh_site_A": 0.16, "Bader_charge_e": -0.39}, "emptiest_Rh_site_before_it_was_emptied": {"height_A": 0.0, "neighbours_A": {"Al": [2.57, 2.59, 2.62, 2.62, 2.64, 2.64, 2.64, 2.64], "Rh": [3.03, 3.03, 3.03, 3.03, 3.05, 3.05]}, "next_atom_beyond_those_A": 4.21, "Voronoi_volume_A3": 14.0}, "nearest_atom_to_that_site_now_A": 2.2, "Sn_to_that_A": 5.0, "over_the_lowest_form_eV": {"r²SCAN": 1.66}}, {"form": "G", "Sn": {"height_A": 2.37, "neighbours_A": {"Al": [2.7, 2.7, 2.72, 2.73, 2.77, 2.77, 2.78, 2.82], "Rh": [2.82, 2.89, 2.93, 3.03, 3.12]}, "next_atom_beyond_those_A": 4.18, "Voronoi_volume_A3": 15.5, "from_the_nearest_Rh_site_A": 0.14, "Bader_charge_e": -0.9}, "emptiest_Rh_site_before_it_was_emptied": {"height_A": 1.37, "neighbours_A": {"Al": [2.5, 2.53, 2.53, 2.56, 2.6, 2.66, 2.66], "Rh": [2.75, 2.95, 2.95, 2.97, 3.03, 3.03]}, "next_atom_beyond_those_A": 3.73, "Voronoi_volume_A3": 13.7}, "nearest_atom_to_that_site_now_A": 2.4, "Sn_to_that_A": 2.93, "over_the_lowest_form_eV": {"r²SCAN": 1.85}}], "main_hops": [{"hop": 1, "between_forms": ["E", "D"], "atoms_that_move_A": [["Al", 2.54], ["Sn", 2.45]], "Sn_at_the_top": {"height_A": 0.51, "neighbours_A": {"Rh": [2.53, 2.66, 2.77], "Al": [2.57, 2.66, 2.88, 2.92, 2.99]}, "next_atom_beyond_those_A": 3.27, "Voronoi_volume_A3": 17.7, "Bader_charge_e": -0.24}, "top_over_its_two_ends_eV": {"r²SCAN": [0.66, 0.86]}, "top_over_the_lowest_form_eV": {"r²SCAN": 1.87}}, {"hop": 2, "between_forms": ["G", "C"], "atoms_that_move_A": [["Sn", 3.03]], "Sn_at_the_top": {"height_A": 1.58, "neighbours_A": {"Al": [2.46, 2.52, 2.57, 2.63], "Rh": [2.87]}, "next_atom_beyond_those_A": 3.13, "Voronoi_volume_A3": 18.8, "Bader_charge_e": -0.82}, "top": "A saddle that converged only to 0.13 eV/Å.", "top_over_its_two_ends_eV": {"r²SCAN": [1.13, 2.21]}, "top_over_the_lowest_form_eV": {"r²SCAN": 2.98}}, {"hop": 3, "between_forms": ["E", "one that isn't listed"], "atoms_that_move_A": [["Rh", 3.09]], "Rh_at_the_top": {"height_A": 0.8, "neighbours_A": {"Al": [2.28, 2.32, 2.42], "Sn": [2.63], "Rh": [2.76]}, "next_atom_beyond_those_A": 3.17, "Voronoi_volume_A3": 17.6, "Bader_charge_e": -1.49}, "top_over_the_lowest_form_eV": {"r²SCAN": 3.53}}, {"hop": 4, "between_forms": ["D", "F"], "atoms_that_move_A": [["Rh", 3.09]], "Rh_at_the_top": {"height_A": 0.77, "neighbours_A": {"Al": [2.29, 2.34, 2.51, 2.59, 2.83], "Rh": [2.7]}, "next_atom_beyond_those_A": 3.18, "Voronoi_volume_A3": 16.5, "Bader_charge_e": -1.91}, "top_over_its_two_ends_eV": {"r²SCAN": [2.54, 1.9]}, "top_over_the_lowest_form_eV": {"r²SCAN": 3.56}}, {"hop": 5, "between_forms": ["B", "E"], "atoms_that_move_A": [["Rh", 3.14]], "Rh_at_the_top": {"height_A": 1.31, "neighbours_A": {"Al": [2.23, 2.34, 2.38], "Sn": [2.51]}, "next_atom_beyond_those_A": 3.06, "Voronoi_volume_A3": 17.2, "Bader_charge_e": -1.78}, "top_over_its_two_ends_eV": {"r²SCAN": [3.6, 2.98]}, "top_over_the_lowest_form_eV": {"r²SCAN": 4.2}}], "lowest_route_along_[1-10]": {"hops_in_a_repeat": 6, "repeat_A": {"[1-10]": 4.21, "[11-1]": 0.0}, "highest_hop": 4, "migration_barrier_eV": {"r²SCAN": 3.56, "PBEsol": 3.48, "RPBE": 3.14}}, "lowest_route_along_[11-1]": {"hops_in_a_repeat": 11, "repeat_A": {"[1-10]": 0.0, "[11-1]": 5.16}, "highest_hop": 5, "migration_barrier_eV": {"r²SCAN": 4.2, "PBEsol": 4.1, "RPBE": 3.67}}}], "structures": {"of": "Sn in place of Rh, with one Rh vacancy, at the boundary, relaxed in r²SCAN", "cell_A": [[8.4246, 5.159, 0.0], [-8.4246, 5.159, 0.0], [0.0, 0.0, 29.5467]], "boundary_at_z_A": 14.77, "symbols": "Al Al Al Al Al Al Al Al Al Al Al Al Rh Rh Rh Rh Rh Rh Rh Rh Rh Rh Rh Rh Al Al Al Al Al Al Al Al Al Al Al Al Al Al Al Al Al Al Al Al Al Al Al Al Al Al Al Al Al Al Al Al Al Al Al Al Al Al Al Al Al Al Al Al Al Al Al Al Al Al Al Al Al Al Al Al Al Al Al Al Al Al Al Al Al Al Al Al Al Al Al Al Al Al Al Al Al Al Al Al Al Al Al Al Rh Rh Rh Rh Rh Rh Rh Rh Rh Rh Rh Rh Rh Rh Rh Rh Rh Rh Rh Rh Rh Rh Rh Rh Rh Rh Rh Rh Rh Rh Rh Rh Rh Rh Rh Rh Rh Rh Rh Rh Rh Rh Rh Rh Rh Rh Rh Rh Rh Rh Rh Rh Rh Rh Rh Rh Rh Rh Rh Rh Rh Rh Rh Rh Rh Rh Rh Rh Rh Rh Rh Rh Rh Rh Rh Rh Rh Rh Rh Rh Rh Rh Sn", "lowest_form_A": [[-2.11, 5.2, 0.0], [-4.21, 6.93, 1.34], [-4.21, 6.93, 28.21], [2.11, 0.04, 0.0], [0.0, 1.77, 1.34], [0.0, 1.77, 28.21], [2.11, 5.2, 0.0], [0.0, 6.93, 1.34], [0.0, 6.93, 28.21], [6.32, 5.2, 0.0], [4.21, 6.93, 1.34], [4.21, 6.93, 28.21], [-2.11, 7.79, 0.0], [-4.21, 9.49, 1.37], [-4.21, 9.49, 28.17], [2.11, 2.63, 0.0], [0.0, 4.33, 1.37], [0.0, 4.33, 28.17], [2.11, 7.79, 0.0], [0.0, 9.49, 1.37], [0.0, 9.49, 28.17], [6.32, 7.79, 0.0], [4.21, 9.49, 1.37], [4.21, 9.49, 28.17], [-2.1, 8.61, 2.48], [-4.21, 5.17, 3.73], [-2.1, 6.87, 4.94], [-4.21, 8.59, 6.17], [-2.1, 5.14, 7.39], [-4.21, 6.84, 8.59], [-2.11, 8.57, 9.84], [-4.2, 10.28, 11.0], [-2.04, 6.79, 12.25], [-4.2, 11.15, 13.58], [-1.96, 10.27, 14.84], [-4.2, 8.61, 16.18], [-2.12, 6.89, 17.26], [-4.21, 10.35, 18.5], [-2.1, 8.63, 19.73], [-4.21, 6.9, 20.96], [-2.1, 5.18, 22.16], [-4.21, 8.63, 23.38], [-2.1, 6.9, 24.6], [-4.21, 5.19, 25.82], [-2.11, 8.62, 27.07], [2.11, 3.45, 2.48], [0.0, 0.01, 3.73], [2.11, 1.71, 4.94], [0.0, 3.43, 6.18], [2.11, -0.02, 7.39], [0.01, 1.68, 8.59], [2.12, 3.41, 9.83], [0.04, 5.1, 11.05], [2.06, 1.63, 12.25], [0.0, 3.38, 13.42], [1.98, 5.11, 14.84], [-0.04, 3.45, 16.13], [2.13, 1.73, 17.26], [-0.0, 5.18, 18.52], [2.11, 3.47, 19.73], [0.0, 1.74, 20.95], [2.11, 0.02, 22.16], [0.0, 3.47, 23.37], [2.11, 1.74, 24.6], [0.0, 0.03, 25.82], [2.11, 3.47, 27.07], [2.11, 8.61, 2.48], [0.0, 5.17, 3.73], [2.11, 6.87, 4.94], [0.0, 8.59, 6.18], [2.11, 5.14, 7.38], [0.0, 6.84, 8.59], [2.12, 8.57, 9.83], [-0.02, 10.26, 11.05], [2.06, 6.87, 12.26], [0.01, 8.54, 13.42], [2.09, 10.3, 14.75], [0.06, 8.6, 16.13], [2.13, 6.9, 17.24], [0.01, 10.34, 18.51], [2.12, 8.63, 19.72], [0.0, 6.9, 20.95], [2.11, 5.19, 22.16], [0.0, 8.63, 23.37], [2.11, 6.9, 24.6], [0.0, 5.19, 25.82], [2.11, 8.62, 27.07], [6.32, 8.61, 2.48], [4.21, 5.17, 3.73], [6.32, 6.87, 4.95], [4.22, 8.59, 6.18], [6.32, 5.14, 7.38], [4.22, 6.86, 8.61], [6.32, 8.57, 9.83], [4.22, 10.31, 11.11], [6.38, 6.87, 12.26], [4.22, 8.78, 13.43], [6.35, 10.29, 14.75], [4.22, 8.58, 16.09], [6.31, 6.9, 17.24], [4.22, 10.36, 18.46], [6.32, 8.63, 19.71], [4.22, 6.9, 20.94], [6.32, 5.19, 22.16], [4.22, 8.63, 23.37], [6.32, 6.9, 24.6], [4.21, 5.19, 25.82], [6.32, 8.62, 27.06], [-2.1, 6.05, 2.51], [-4.21, 7.74, 3.77], [-2.1, 9.45, 4.96], [-4.21, 6.0, 6.18], [-2.1, 7.72, 7.39], [-4.21, 9.43, 8.58], [-2.11, 5.97, 9.82], [-4.21, 7.7, 10.98], [-2.19, 9.45, 12.33], [-1.95, 7.69, 14.84], [-4.2, 6.01, 16.02], [-2.09, 9.47, 17.3], [-4.21, 7.77, 18.55], [-2.11, 6.04, 19.73], [-4.21, 9.49, 20.95], [-2.1, 7.76, 22.16], [-4.21, 6.04, 23.37], [-2.1, 9.48, 24.59], [-4.21, 7.76, 25.77], [-2.1, 6.06, 27.04], [2.11, 0.89, 2.51], [0.0, 2.58, 3.78], [2.11, 4.3, 4.96], [0.0, 0.84, 6.18], [2.11, 2.56, 7.38], [0.01, 4.28, 8.6], [2.12, 0.81, 9.81], [0.03, 2.54, 10.97], [2.2, 4.29, 12.33], [0.0, 0.81, 13.39], [1.97, 2.54, 14.84], [0.01, 0.89, 16.18], [2.11, 4.31, 17.3], [0.0, 2.61, 18.55], [2.12, 0.89, 19.73], [0.0, 4.33, 20.95], [2.11, 2.61, 22.16], [0.0, 0.88, 23.37], [2.11, 4.33, 24.59], [0.0, 2.6, 25.77], [2.11, 0.9, 27.04], [2.11, 6.05, 2.51], [0.0, 7.74, 3.78], [2.11, 9.45, 4.96], [0.0, 6.0, 6.18], [2.11, 7.72, 7.39], [0.0, 9.44, 8.6], [2.12, 5.98, 9.82], [-0.02, 7.7, 10.98], [2.1, 9.4, 12.24], [0.02, 5.97, 13.39], [2.17, 7.71, 14.73], [0.01, 6.05, 16.18], [2.13, 9.47, 17.28], [0.01, 7.77, 18.55], [2.11, 6.04, 19.73], [0.01, 9.49, 20.95], [2.11, 7.76, 22.16], [0.0, 6.04, 23.37], [2.11, 9.48, 24.59], [0.0, 7.76, 25.77], [2.11, 6.06, 27.04], [6.32, 6.05, 2.51], [4.21, 7.74, 3.78], [6.32, 9.45, 4.96], [4.22, 6.0, 6.18], [6.32, 7.72, 7.39], [4.22, 9.43, 8.61], [6.32, 5.98, 9.82], [4.22, 7.68, 11.09], [6.34, 9.4, 12.24], [6.28, 7.7, 14.73], [4.22, 5.99, 16.06], [6.31, 9.47, 17.28], [4.22, 7.76, 18.53], [6.32, 6.04, 19.73], [4.22, 9.49, 20.94], [6.32, 7.76, 22.16], [4.22, 6.04, 23.37], [6.32, 9.48, 24.59], [4.21, 7.76, 25.77], [6.32, 6.06, 27.04], [-4.2, 7.97, 13.56]], "top_of_the_easiest_route_A": [[-2.11, 5.2, 0.0], [-4.21, 6.93, 1.34], [-4.21, 6.93, 28.21], [2.11, 0.04, 0.0], [0.0, 1.77, 1.34], [0.0, 1.77, 28.21], [2.11, 5.2, 0.0], [0.0, 6.93, 1.34], [0.0, 6.93, 28.21], [6.32, 5.2, 0.0], [4.21, 6.93, 1.34], [4.21, 6.93, 28.21], [-2.11, 7.79, 0.0], [-4.21, 9.49, 1.37], [-4.21, 9.49, 28.17], [2.11, 2.63, 0.0], [0.0, 4.33, 1.37], [0.0, 4.33, 28.17], [2.11, 7.79, 0.0], [0.0, 9.49, 1.37], [0.0, 9.49, 28.17], [6.32, 7.79, 0.0], [4.21, 9.49, 1.37], [4.21, 9.49, 28.17], [-2.1, 8.64, 2.47], [-4.21, 5.21, 3.72], [-2.1, 6.94, 4.93], [-4.2, 8.67, 6.16], [-2.1, 5.23, 7.34], [-4.21, 6.96, 8.57], [-2.09, 8.7, 9.81], [-4.17, 10.42, 11.0], [-2.1, 6.95, 12.06], [-4.27, 8.71, 13.37], [-2.2, 10.29, 14.83], [-4.32, 8.48, 16.21], [-2.09, 6.67, 17.49], [-4.21, 10.18, 18.53], [-2.11, 8.5, 19.75], [-4.22, 6.78, 20.98], [-2.1, 5.08, 22.22], [-4.21, 8.55, 23.39], [-2.11, 6.84, 24.62], [-4.21, 5.14, 25.83], [-2.11, 8.6, 27.07], [2.11, 3.48, 2.48], [0.0, 0.05, 3.72], [2.11, 1.78, 4.93], [0.01, 3.51, 6.16], [2.11, 0.08, 7.38], [0.02, 1.82, 8.6], [2.11, 3.52, 9.8], [0.01, 5.3, 11.02], [2.03, 1.77, 12.35], [0.23, 3.85, 13.41], [2.15, 5.22, 14.79], [0.03, 3.16, 16.09], [2.12, 1.57, 17.23], [-0.02, 5.01, 18.54], [2.09, 3.33, 19.73], [-0.0, 1.62, 20.96], [2.1, -0.07, 22.17], [0.0, 3.38, 23.39], [2.1, 1.68, 24.61], [0.0, -0.01, 25.82], [2.11, 3.44, 27.07], [2.11, 8.64, 2.48], [0.0, 5.21, 3.72], [2.11, 6.94, 4.93], [0.01, 8.67, 6.16], [2.11, 5.24, 7.37], [0.02, 6.98, 8.59], [2.11, 8.7, 9.79], [0.01, 10.46, 11.09], [2.13, 6.98, 12.28], [0.1, 9.01, 13.48], [2.23, 10.35, 14.77], [0.14, 8.38, 16.18], [2.08, 6.73, 17.26], [-0.0, 10.18, 18.51], [2.12, 8.49, 19.74], [0.01, 6.78, 20.98], [2.11, 5.08, 22.18], [0.0, 8.55, 23.38], [2.11, 6.84, 24.62], [0.0, 5.14, 25.83], [2.11, 8.6, 27.07], [6.32, 8.64, 2.47], [4.22, 5.21, 3.72], [6.32, 6.94, 4.93], [4.22, 8.67, 6.15], [6.33, 5.23, 7.34], [4.22, 6.96, 8.56], [6.34, 8.69, 9.79], [4.24, 10.41, 11.01], [6.24, 6.95, 12.06], [4.18, 8.68, 13.37], [6.4, 9.58, 14.83], [4.2, 8.39, 16.16], [6.35, 6.72, 17.18], [4.23, 10.18, 18.55], [6.32, 8.47, 19.75], [4.22, 6.78, 20.96], [6.32, 5.09, 22.17], [4.21, 8.54, 23.39], [6.32, 6.84, 24.61], [4.21, 5.14, 25.82], [6.32, 8.6, 27.08], [-2.1, 6.07, 2.5], [-4.21, 7.78, 3.76], [-2.1, 9.52, 4.93], [-4.21, 6.08, 6.16], [-2.1, 7.82, 7.36], [-4.2, 9.54, 8.57], [-2.09, 6.09, 9.74], [-4.2, 7.84, 10.96], [-2.06, 9.54, 12.3], [-4.16, 6.13, 13.34], [-4.11, 5.86, 16.18], [-2.1, 9.24, 17.27], [-4.21, 7.61, 18.58], [-2.1, 5.9, 19.84], [-4.22, 9.37, 20.97], [-2.11, 7.67, 22.19], [-4.22, 5.96, 23.39], [-2.11, 9.43, 24.61], [-4.21, 7.72, 25.78], [-2.11, 6.04, 27.04], [2.11, 0.91, 2.5], [0.0, 2.63, 3.76], [2.11, 4.36, 4.94], [0.01, 0.93, 6.16], [2.11, 2.66, 7.37], [0.01, 4.4, 8.57], [2.11, 0.95, 9.82], [0.02, 2.69, 11.02], [2.17, 4.41, 12.18], [2.19, 2.61, 14.76], [0.06, 0.53, 16.1], [2.05, 4.15, 17.33], [-0.01, 2.43, 18.54], [2.11, 0.76, 19.75], [0.0, 4.2, 20.98], [2.1, 2.51, 22.18], [0.0, 0.8, 23.38], [2.11, 4.26, 24.6], [0.0, 2.56, 25.78], [2.11, 0.88, 27.04], [2.11, 6.07, 2.5], [0.0, 7.79, 3.76], [2.11, 9.52, 4.94], [0.01, 6.09, 6.16], [2.12, 7.82, 7.36], [0.01, 9.55, 8.57], [2.12, 6.12, 9.79], [0.01, 7.89, 10.99], [2.14, 9.54, 12.2], [-0.03, 6.29, 13.35], [2.17, 7.78, 14.75], [-0.1, 5.81, 16.15], [2.15, 9.32, 17.35], [0.0, 7.61, 18.58], [2.1, 5.91, 19.75], [0.01, 9.36, 20.96], [2.11, 7.66, 22.18], [0.0, 5.96, 23.39], [2.11, 9.42, 24.6], [0.0, 7.72, 25.78], [2.11, 6.03, 27.04], [6.32, 6.07, 2.5], [4.22, 7.78, 3.76], [6.32, 9.52, 4.93], [4.22, 6.08, 6.16], [6.33, 7.82, 7.35], [4.22, 9.55, 8.57], [6.34, 6.1, 9.73], [4.22, 7.84, 10.93], [6.35, 9.51, 12.28], [4.28, 6.13, 13.37], [7.53, 7.11, 14.0], [4.19, 5.84, 16.21], [6.31, 9.26, 17.34], [4.23, 7.6, 18.58], [6.32, 5.9, 19.75], [4.21, 9.36, 20.98], [6.32, 7.66, 22.19], [4.21, 5.96, 23.38], [6.32, 9.42, 24.62], [4.21, 7.72, 25.78], [6.32, 6.04, 27.04], [-2.12, 7.29, 14.8]]}, "notes_on_the_results": {"doubts": ["For Sn in place of Rh, with one Rh vacancy, at the boundary: in this narrow cell it can travel through its periodic image, by a closed row of displaced atoms or by leaving a part of itself behind, which is no lone defect's route. Such forms, and the hops whose proposed paths do so, were set aside. ", "For Sn in place of Rh, with one Rh vacancy, at the boundary: its lowest form has an atom on another element's site, and might come apart. Such forms weren't sought systematically, so other cells may have one that was missed. In r²SCAN, at the relaxations' settings, it lies 0.13 eV under the lowest relaxed form with none, from which its barriers would be that much lower.", "For Sn in place of Rh, with one Rh vacancy, at the boundary: its route along [1-10] passes a form with an atom on another element's site, and such routes weren't sought systematically.", "For Sn in place of Rh, with one Rh vacancy, at the boundary: its route along [11-1] passes a form with an atom on another element's site, and such routes weren't sought systematically."]}, "run_times": ["search for forms and paths on the learned potential PET-MAD, 2 runs (191 atoms): 2,102 to 3,569 s each on 16 vCPUs (AMD EPYC).", "r²SCAN relaxations of forms, paths and saddles in the DFT code, 12 runs (191 atoms): 13 to 140 s each on one H100.", "force constants on the learned potential PET-MAD, from which DFT's optimiser starts, 10 runs (191 atoms): 56 to 439 s each on 8 vCPUs (AMD EPYC, Intel Xeon).", "search for forms and paths on the learned potential PET-MAD, 12 runs (127 to 191 atoms): 3 to 666 s each on 8 vCPUs (AMD EPYC, Intel Xeon).", "r²SCAN single point, with a search for lower electronic states, in the DFT code, 16 runs (127 to 191 atoms): 30 to 60 s each on one H100.", "PBEsol stresses of the perfect crystal, for its lattice, in the DFT code (2 atoms): 10 s on 16 vCPUs (AMD EPYC).", "PBEsol single point, with a search for lower electronic states, in the DFT code, 7 runs (127 to 191 atoms): 17 to 31 s each on one H100.", "RPBE stresses of the perfect crystal, for its lattice, in the DFT code (2 atoms): 8 s on 16 vCPUs (AMD EPYC).", "RPBE single point, with a search for lower electronic states, in the DFT code, 7 runs (127 to 191 atoms): 19 to 29 s each on one H100.", "r²SCAN single point, with a search for lower electronic states, in the DFT code, 2 runs (128 to 192 atoms): 207 to 923 s each on 16 vCPUs (AMD EPYC).", "PBEsol single point, with a search for lower electronic states, in the DFT code, 2 runs (128 to 192 atoms): 87 to 437 s each on 16 vCPUs (AMD EPYC).", "RPBE single point, with a search for lower electronic states, in the DFT code, 2 runs (128 to 192 atoms): 80 to 378 s each on 16 vCPUs (AMD EPYC).", "r²SCAN relaxations of forms, paths and saddles in the DFT code, 6 runs (127 atoms): 223 to 817 s each on 8 vCPUs (AMD EPYC 9755)."]}